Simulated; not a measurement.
{"formula": "SrBO2(OH)", "space_group": "P2_1/c", "property": "electric field gradients and quadrupole couplings", "method": {"name": "r²SCAN", "program": "dft", "known_error": "In our tests on 74 crystals, 83 quadrupole couplings of various elements lay typically 10% from the measured ones, and within 25% four times in five, though small ones can be far off."}, "notes": ["The gradients are for atoms at rest. Vzz is the tensor's principal value of largest size. A coupling is the size of eQVzz/h, for the isotope's tabulated quadrupole moment Q (Stone, IAEA, INDC(NDS)-0833, 2021). A site's number counts its element's sites in the structure's order.", "Our tests had no ²H. Where water or a CH₃, NH₃ or NH₄ group turns, a measured coupling is an average, and can be far smaller.", "The remaining notes are on the crystal's structure and ground state.", "The gap in r²SCAN is typically 20 to 30% too narrow, by our tests."], "caution": "Some of these results are doubtful; see the notes after them.", "values": {"sites": {"Sr": {"Vzz_1e21_V_per_m2": -4.92, "asymmetry": 0.29, "isotope": "87Sr", "quadrupole_coupling_size_MHz": 36.3, "highest_NQR_line_MHz": 6.0}, "H": {"Vzz_1e21_V_per_m2": 2.12, "asymmetry": 0.13, "isotope": "2H", "quadrupole_coupling_size_MHz": 0.147, "highest_NQR_line_MHz": 0.115}, "B": {"Vzz_1e21_V_per_m2": 2.6, "asymmetry": 0.49, "Vzz_axis": "at 89° to its shortest bond (to O)", "isotope": "11B", "quadrupole_coupling_size_MHz": 2.55, "highest_NQR_line_MHz": 1.33}, "O1": {"Vzz_1e21_V_per_m2": 8.16, "asymmetry": 0.5, "isotope": "17O", "quadrupole_coupling_size_MHz": 5.05, "highest_NQR_line_MHz": 1.45}, "O2": {"Vzz_1e21_V_per_m2": -5.94, "asymmetry": 0.68, "isotope": "17O", "quadrupole_coupling_size_MHz": 3.68, "highest_NQR_line_MHz": 1.03}, "O3": {"Vzz_1e21_V_per_m2": -4.67, "asymmetry": 0.93, "isotope": "17O", "quadrupole_coupling_size_MHz": 2.89, "highest_NQR_line_MHz": 0.774}}}, "structure": {"cell": {"a": 3.905, "b": 9.877, "c": 8.044, "beta": 112.55}, "sites": [["Sr", "4e", 0.0755, 0.0139, 0.2747], ["H", "4e", 0.1775, 0.7334, 0.6147], ["B", "4e", 0.3107, 0.2467, 0.1004], ["O", "4e", 0.0159, 0.1707, 0.9715], ["O", "4e", 0.3149, 0.1166, 0.5874], ["O", "4e", 0.4469, 0.6708, 0.2652]], "relaxed_in": "r²SCAN", "starting_structure": "a guess, made by putting other elements into another crystal's structure, and relaxing or resizing it with learned potentials"}, "ground_state": {"method": "r²SCAN", "program": "dft", "energy_above_hull_meV_per_atom": 0, "magnetic_order": "none"}, "notes_on_the_results": {"notes": ["By Löwdin's projections, B's p orbital along the axis of Vzz holds 0.55 electrons, and the two across it 0.63 each on average. These counts move charge from anions to cations, so they compare only between sites with like neighbours, and to about 0.03 electron. In our tests an imbalance of under 0.2 electron followed the gradient poorly.", "Where the asymmetry is near 1, Vzz's sign and axis say little."]}, "run_times": {"this_property": ["r²SCAN single point with electric field gradients (24 atoms, 144 k-points): 9 s on 16 vCPUs (Intel Xeon).", "r²SCAN single point (24 atoms, 144 k-points): 21 s on 16 vCPUs (Intel Xeon).", "Together these used 8.0 vCPU-minutes."]}}